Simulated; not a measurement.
{"formula": "Tl2SrMnCl6", "space_group": "R-3", "property": "relaxed structure and formation energy", "method": {"name": "r²SCAN+U+rVV10 (U = 1.7 eV on Mn)", "program": "our DFT code", "known_error": "On oxides and halides with a U in our tests, it missed measured formation enthalpies by 0.03 eV per atom and volumes by 2% on average. Its competing phases and elements may have used any of our builds. Put on one zero, their energies agreed within 0.13 meV per atom in nine of ten, but about one magnetic run in fifty ended in another state."}, "notes": ["A learned potential took the relaxation's first steps, and DFT finished it. No distortion of lower symmetry was looked for, except any that an order of spins or orbitals brings, so the crystal may be unstable against one.", "The values with spin–orbit coupling rest on a further run, with no atom moved and the spins started along c. All the others leave it out. In our tests on six compounds, our DFT code and VASP differed by 0.01 eV per atom on average in the coupling's effect on the formation energy.", "The hull is built from a list of measured and predicted phases of these elements, in the same method. Most of those were relaxed by a learned potential and then loosely by DFT, which in a few left the potential's cell as it was.", "The energies of the metals with a U, and of O₂, F₂ and Cl₂, each have a shift that is fitted to measured formation enthalpies.", "Our list of phases has no other structure of this formula, so none was compared.", "Its gap is called direct or indirect in the zone of the magnetic cell, which is twice as large as the crystal's primitive cell and folds its bands.", "In our tests on five chlorides and bromides, the gap in r²SCAN with a U was up to 1.5 eV too narrow.", "With spin–orbit coupling a gap in r²SCAN+U+rVV10 is usually too narrow, so it needn't be nearer the real one than the gap without.", "r²SCAN+U+rVV10 can choose the wrong magnetic order, or give one to a crystal that really has none."], "structure": {"cell": {"a": 7.548, "c": 17.329}, "sites": [["Tl", "6c", 0, 0, 0.2658], ["Sr", "3a", 0, 0, 0], ["Mn", "3b", 0, 0, 0.5], ["Cl", "18f", 0.0299, 0.4347, 0.25]], "relaxed_in": "r²SCAN+U+rVV10 (U = 1.7 eV on Mn)", "before_relaxation": {"source": "a calculated one from the Alexandria database", "space_group": "R-3", "cell": {"a": 7.618, "c": 17.888}, "sites": [["Tl", "6c", 0, 0, 0.2719], ["Sr", "3a", 0, 0, 0], ["Mn", "3b", 0, 0, 0.5], ["Cl", "18f", 0.0304, 0.4386, 0.2489]]}}, "values": {"formation_energy_eV_per_atom": -1.787, "energy_above_hull_meV_per_atom": 46, "band_gap_eV": 4.26, "gap_is_direct": false, "least_direct_gap_eV": 4.33, "density_g_per_cm3": 4.45, "volume_Å3_per_atom": 28.5, "magnetic_order": "antiferromagnetic", "kind_of_order_is_decided_in_this_method": true, "net_moment_μB_per_formula_unit": 0.0, "formation_energy_with_spin_orbit_eV_per_atom": -1.749, "band_gap_with_spin_orbit_eV": 3.98, "dimensions_of_bonding": 3, "is_polar": false, "nearest_neighbours_Å": {"Mn–Cl": 2.53, "Sr–Cl": 2.84, "Tl–Cl": 3.19}, "neighbours": {"Tl": "6 Cl (3 at 3.19 and 3 at 3.34 Å) [3 more Cl at 4.00 Å]", "Sr": "6 Cl at 2.84 Å [SrCl₆ octahedron, angles 84 to 96°]", "Mn": "6 Cl at 2.53 Å [MnCl₆ octahedron]", "Cl": "1 Mn at 2.53 Å, 1 Sr at 2.84 Å and 2 Tl at 3.19 and 3.34 Å"}, "lowest_mixture_of_other_formulas": [{"formula": "TlMnCl3", "space_group": "Pnma", "share_of_atoms": 0.5, "formation_energy_eV_per_atom": -1.48, "structure_is_from": "the Materials Project"}, {"formula": "TlSr2Cl5", "space_group": "P2_1/c", "share_of_atoms": 0.4, "formation_energy_eV_per_atom": -2.442, "structure_is_from": "the Materials Project"}, {"formula": "TlCl", "space_group": "Pm-3m", "share_of_atoms": 0.1, "formation_energy_eV_per_atom": -1.158, "structure_is_from": "the Materials Project"}], "energy_above_that_mixture_meV_per_atom": 46}, "notes_on_the_results": {"notes": ["Through its 6 Cl, Tl shares a face with 1 Mn, edges with 3 Tl and 3 Sr, and corners with 3 Mn. Through its 6 Cl, Sr shares edges with 6 Tl, and corners with 6 Mn. Through its 6 Cl, Mn shares faces with 2 Tl, and corners with 6 Tl and 6 Sr.", "The formation energy is relative to hcp Tl, fcc Sr (ferromagnetic in r²SCAN+rVV10, unlike the real metal; the moments lower that metal by about 8 meV per Sr atom), Mn's fitted energy and Cl₂'s fitted energy.", "The spins lie 7.2 Å or more apart and hardly couple, so they would be paramagnetic at all but the lowest temperatures.", "Occupations of the d shells' natural orbitals, out of 1 for each spin, with U = 1.7 eV on Mn: Mn, majority 1.00 × 3, 0.99 × 2 and minority 0.09 × 2, 0.02 × 3."]}, "run_times": {"relaxation_and_ground_state": ["The learned potential PET-OMat, first guess at the structure, which DFT may not use (10 atoms): 7 s on 4 vCPUs (AMD EPYC).", "Our DFT code, r²SCAN+U+rVV10 single point, 3 runs (10 atoms, spin-polarised): from 12 s (3×3×3 k-mesh) to 22 s (4×4×4 k-mesh, light settings) on 4 vCPUs (Intel Xeon), summing to 52 s.", "Our DFT code, r²SCAN+U+rVV10 single point, 3 runs (20 atoms, spin-polarised, light settings): from 7 s (25 k-points) to 16 s (32 k-points) on 16 vCPUs (Intel Xeon), summing to 33 s.", "Our DFT code, r²SCAN+U+rVV10 relaxation, 4 runs (spin-polarised): from 9 s (10 atoms, 3×3×3 k-mesh, 6 steps) to 29 s (20 atoms, 81 k-points, 2 steps) on 16 vCPUs (Intel Xeon), summing to 58 s.", "Our DFT code, r²SCAN+U+rVV10 single point with band energies, 3 runs (20 atoms, spin-polarised): from 22 s (16 k-points, bands at 9 k-points) to 32 s (81 k-points, bands at 33 k-points) on 16 vCPUs (Intel Xeon), summing to 85 s.", "Our DFT code, r²SCAN+U+rVV10+SOC single point with band energies, 2 runs (20 atoms, 16 k-points): 36 s (with a search for the band edges over many further k-points) and 38 s (bands at 9 k-points) on 16 vCPUs (Intel Xeon).", "Together these used 71 vCPU-minutes."]}}